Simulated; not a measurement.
{"title": "On GaF₃(01-12) at its sixfold site, one Ga atom takes 2 Br in exchange for the surface's halide", "sort": "ligand exchange", "process": "A model of a step in thermal atomic layer etching. Materials and reagents are varied systematically, so this pair needn't be a known or workable etch.", "surface": "GaF₃(01-12) at its sixfold site. The reacting atom is one of the top Ga atoms, chosen for its bonds to F. It starts with 6 F as neighbours, of which 1 F is terminal.", "notation": "Each energy is that of its equation's right side less the left, so it's negative where energy is released. What isn't in square brackets is a gas.", "series": [{"series": "On fluorides and fluorinated surfaces, a metal atom takes 2 Br in exchange for the surface's halide", "what_changes": "the surface", "here": "GaF₃(01-12) at its sixfold site"}, {"series": "On surfaces of GaF₃, a metal atom takes 2 Br in exchange for the surface's halide", "what_changes": "the face or the site", "here": "GaF₃(01-12) at its sixfold site"}, {"series": "On GaF₃(01-12) at its sixfold site, one Ga atom takes 2 of an anionic ligand in exchange for the surface's halide", "what_changes": "the ligand", "here": "Br"}, {"series": "On GaF₃(01-12) at its sixfold site, one Ga atom takes one Br after another", "what_changes": "their number", "here": 2}], "method": {"slab": "The slab was cut from the crystal, at r²SCAN+rVV10's lattice, as a stoichiometric and nonpolar one whose ending the learned potential PET-MAD chose. Both its sides were relaxed in r²SCAN+rVV10 before its lowest atoms were held. For this record DFT relaxed all but the 56 held atoms of the slab's 192 (Ga₄₈F₁₄₄), in a periodic cell of 14.21 by 14.21 Å at 86° (2.01 nm²) that is 30 Å high.", "dft": "Plane-wave PAW DFT in our DFT code, with a cutoff of 570 eV (around which the plane waves fade out), the Γ point alone, Gaussian smearing of 0.02 eV and a dipole correction. Each gas is one molecule in a box, at the same cutoff. Structures were converged on r²SCAN+rVV10's own forces, to 0.03 eV/Å unless a doubt says otherwise, by our optimiser, in which a learned potential only chooses the next point. Each energy is then a single point with a search for lower electronic states, magnetic ones included. The values in HSE06-D3(BJ), rev-vdW-DF2, RPBE and ωB97M-V are such single points on r²SCAN+rVV10's structures, and not those methods' own minima or saddles. RPBE has no dispersion term, so can put a state that dispersion binds, as it does a large adsorbed molecule, far too high.", "search": "Each changed surface was searched with the potential PET-MAD-S 1.6, learned from r²SCAN without spin, with D3(BJ) added, in 144 to 816 relaxations from random starts, short hot dynamics, ligands placed anew and hops of anions. Only forms in which every ligand is whole and bonded to the reacting atom, and no other metal atom has moved by over 1.6 Å, were counted. Those counts include a deeper search, from new starts and with more moves of anions, for the surface with 2 Br on its Ga atom and 2 F fewer and the surface without its Ga atom and 3 F. The vacancy was also searched without the limit on moves. Molecules' shapes and spins were searched with the learned potential OrbMol-v2. DFT relaxed the lowest one or few of each, and its own lowest is given. A lower form may exist.", "crystal": "The bulk crystal is GaF₃ in the space group R-3c, relaxed in r²SCAN+rVV10, with a 5×5×5 mesh of k-points."}, "known_errors": ["This sort missed our check against the temperatures at which chlorosilanes and TiCl₄ begin to etch fluoride powders, which tests only an order. Over 17 cases, the energy of an atom's whole removal from one flat face in r²SCAN+rVV10 put 28 of 38 like pairs (74%) in the measured order, where the mark was 75% and chance gives 50%. Those cases rest on seven slabs, and no other ligand or sort of surface was tested.", "A search with twice the effort and another seed led DFT to a form of one of the changed surfaces over 0.1 eV lower in 11 of 46 repeated cases (by up to 1.33 eV). Those repeats were made without any deeper search. On halides, slabs with 1.5 to 2.1 times the atoms changed 12 cases' energies by 0.076 eV on average (2.1% of their mean size), and by at most 0.22. VASP, on the same structures and where it found the same total moments, changed 26 cases' energies by 0.035 eV on average (1.3% of their mean size), and by at most 0.18. A finer k-mesh changed 24 cases' energies by 0.007 eV on average (0.2% of their mean size), and by at most 0.08.", "With two or more ligands on the atom, one search alone can miss a far lower form. ", "Molecules and crystals passed our check of the changes between like cases, against measured or tabulated enthalpies, which include the vibrations that these energies lack. r²SCAN+rVV10's mean errors, with their shares of the enthalpies' mean size, were 0.17 eV (5%) for 19 sublimations of halides, 0.10 eV (9%) for 13 gaseous dimers and adducts, 0.31 eV (33%) for 9 gas reactions that each exchange two to four F for Cl (half of it from InF₃ alone) and 0.33 eV (35%) for 4 reactions that form gaseous acetylacetonates. In the first two groups its values mostly lie above the enthalpies. On r²SCAN+rVV10's structures the four shares were 4, 8, 50 and 52% in HSE06-D3(BJ); 11, 10, 39 and 46% in rev-vdW-DF2; 43, 42, 41 and 53% in RPBE; 4, 5, 35 and 24% in ωB97M-V.", "Energies are electronic ones, extrapolated to no smearing, with no zero-point, thermal or entropy terms and no spin–orbit coupling. They hold for this slab and coverage, and the slab's size wasn't varied for this case.", "These are differences between minima. No barrier was calculated, nor any decomposition of the ligands, and each gas is the one written molecule, though some would condense or form larger ones."], "values": [{"quantity": "energy to take up the last ligand from its acid", "definition": "[the surface with 1 Br on its Ga atom and 1 F fewer] + HBr → [the surface with 2 Br on its Ga atom and 2 F fewer] + HF", "eV": {"r²SCAN+rVV10": -0.01, "HSE06-D3(BJ)": -0.09, "rev-vdW-DF2": -0.04, "RPBE": 0.38, "ωB97M-V": 0.02}, "agreement": "The 4 methods with dispersion lie on both sides of zero, and span 0.11 eV."}, {"quantity": "energy for the atom to leave with its ligands", "definition": "[the surface with 2 Br on its Ga atom and 2 F fewer] → [the surface without its Ga atom and 3 F] + GaFBr₂", "eV": {"r²SCAN+rVV10": 3.92, "HSE06-D3(BJ)": 3.42, "rev-vdW-DF2": 2.97, "RPBE": 0.84, "ωB97M-V": 3.64}, "agreement": "The 4 methods with dispersion agree on the sign, and span 0.95 eV, or 24% of r²SCAN+rVV10's value. RPBE, without dispersion, has the same sign as r²SCAN+rVV10."}, {"quantity": "energy for the atom to leave as its plain halide", "definition": "[the starting surface] → [the surface without its Ga atom and 3 F] + GaF₃", "eV": {"r²SCAN+rVV10": 4.67, "HSE06-D3(BJ)": 4.11, "rev-vdW-DF2": 3.62, "RPBE": 2.06, "ωB97M-V": 4.39}, "agreement": "The 4 methods with dispersion agree on the sign, and span 1.05 eV, or 22% of r²SCAN+rVV10's value. RPBE, without dispersion, has the same sign as r²SCAN+rVV10."}, {"quantity": "energy of the whole removal from this site", "definition": "[the starting surface] + 2 HBr → [the surface without its Ga atom and 3 F] + GaFBr₂ + 2 HF", "eV": {"r²SCAN+rVV10": 3.58, "HSE06-D3(BJ)": 2.88, "rev-vdW-DF2": 2.57, "RPBE": 1.01, "ωB97M-V": 3.29}, "agreement": "The 4 methods with dispersion agree on the sign, and span 1.01 eV, or 28% of r²SCAN+rVV10's value. RPBE, without dispersion, has the same sign as r²SCAN+rVV10."}, {"quantity": "energy of the vacancy's healing", "definition": "[the surface without its Ga atom and 3 F] → [the surface without its Ga atom and 3 F, with its other metal atoms free to change sites]", "eV": {"r²SCAN+rVV10": -0.97, "HSE06-D3(BJ)": -0.92, "rev-vdW-DF2": -0.96, "RPBE": -1.15, "ωB97M-V": -0.94}, "agreement": "The 4 methods with dispersion agree on the sign, and span 0.05 eV, or 5% of r²SCAN+rVV10's value. RPBE, without dispersion, has the same sign as r²SCAN+rVV10."}, {"quantity": "energy of the whole removal from the bulk crystal", "definition": "[one Ga atom's share of the bulk crystal] + 2 HBr → GaFBr₂ + 2 HF", "eV": {"r²SCAN+rVV10": 1.84, "HSE06-D3(BJ)": 1.3, "rev-vdW-DF2": 1.16, "RPBE": 0.09, "ωB97M-V": 1.66}, "agreement": "The 4 methods with dispersion agree on the sign, and span 0.68 eV, or 37% of r²SCAN+rVV10's value. RPBE, without dispersion, has the same sign as r²SCAN+rVV10."}, {"quantity": "dimerisation energy of the product", "definition": "2 GaFBr₂ → (GaFBr₂)₂", "eV": {"r²SCAN+rVV10": -1.71, "HSE06-D3(BJ)": -1.55, "rev-vdW-DF2": -1.37, "RPBE": -0.95, "ωB97M-V": -1.64}, "agreement": "The 4 methods with dispersion agree on the sign, and span 0.34 eV, or 20% of r²SCAN+rVV10's value. RPBE, without dispersion, has the same sign as r²SCAN+rVV10."}, {"quantity": "energy to take up the last ligand from another reagent", "definition": "[the surface with 1 Br on its Ga atom and 1 F fewer] + SiBr₄ → [the surface with 2 Br on its Ga atom and 2 F fewer] + SiFBr₃", "eV": {"r²SCAN+rVV10": -0.56, "HSE06-D3(BJ)": -0.5, "rev-vdW-DF2": -0.52, "RPBE": -0.08, "ωB97M-V": -0.51}, "agreement": "The 4 methods with dispersion agree on the sign, and span 0.06 eV, or 11% of r²SCAN+rVV10's value. RPBE, without dispersion, has the same sign as r²SCAN+rVV10."}, {"quantity": "energy of the whole removal from this site by that reagent", "definition": "[the starting surface] + 2 SiBr₄ → [the surface without its Ga atom and 3 F] + GaFBr₂ + 2 SiFBr₃", "eV": {"r²SCAN+rVV10": 2.48, "HSE06-D3(BJ)": 2.07, "rev-vdW-DF2": 1.6, "RPBE": 0.09, "ωB97M-V": 2.22}, "agreement": "The 4 methods with dispersion agree on the sign, and span 0.88 eV, or 35% of r²SCAN+rVV10's value. RPBE, without dispersion, has the same sign as r²SCAN+rVV10."}], "notes": ["In the search for the surface with 2 Br on its Ga atom and 2 F fewer, the learned potential met a form 0.49 eV below its own lowest, in which a ligand was no longer bonded to the reacting atom, and which DFT didn't calculate. That form was passed over, so the state may be metastable.", "The energies of leaving and removal are to the vacancy at the atom's own site. Adding the energy of healing gives them once its neighbours have moved."], "states": {"about": "All of these are r²SCAN+rVV10's, unless a key names another method. An atom's number is its place in the cell, and a bonded neighbour is any atom within about 1.3 times the sum of the covalent radii. A slab's gap and edges are those of the whole thin slab at its k-points, surface states and underside included, so they aren't the material's own. Where a molecule has no bound empty level, its LUMO is a state of its box. The dipole is the whole cell's, and is positive where its positive end is on top. Numbers differ from state to state. Positions are those of the reacting atom, its ligands and their bonded neighbours, or of the atoms around a vacancy, with the vacuum along +z.", "each": [{"state": "the starting surface", "formula": "Ga₄₈F₁₄₄", "bonded_neighbours_Å": {"Ga46": "F182 1.74, F141 1.92, F149 1.94, F171 1.94, F168 1.96, F128 1.96"}, "bonds_that_tie_it_to_the_surface_Å": {"Ga46": [1.92, 1.94, 1.94, 1.96, 1.96]}, "bader_charges_e": {"Ga46": 2.22}, "gap_eV": {"r²SCAN+rVV10": 4.49, "HSE06-D3(BJ)": 6.03}, "band_edges_from_the_vacuum_eV": {"r²SCAN+rVV10": {"highest_filled": -10.25, "lowest_empty": -5.76}, "HSE06-D3(BJ)": {"highest_filled": -11.43, "lowest_empty": -5.4}}, "dipole_e_Å": 0.0, "positions_Å": "Ga46 4.77 7.76 15.10; F128 5.06 7.21 13.24; F141 6.63 7.32 15.37; F149 4.32 5.91 15.44; F168 5.35 9.52 14.47; F171 2.97 8.10 14.45; F182 4.41 8.32 16.70"}, {"state": "the surface with 1 Br on its Ga atom and 1 F fewer", "formula": "Ga₄₈BrF₁₄₃", "other_starts_relaxed_by_dft_lie_higher_by_eV": [0.08, 0.3], "bonded_neighbours_Å": {"Ga46": "F141 1.94, F149 1.95, F171 1.96, F168 1.97, F128 2.00, Br192 2.28"}, "bonds_that_tie_it_to_the_surface_Å": {"Ga46": [1.94, 1.95, 1.96, 1.97, 2.0]}, "ligands'_bonds_to_metal_atoms_Å": ["Br: Br192–Ga46 2.28"], "rise_from_its_starting_place_Å": 0.06, "bader_charges_e": {"Ga46": 2.03, "Br192": -0.48}, "gap_eV": {"r²SCAN+rVV10": 2.81, "HSE06-D3(BJ)": 3.74}, "dipole_e_Å": 0.14}, {"state": "the surface with 2 Br on its Ga atom and 2 F fewer", "formula": "Ga₄₈Br₂F₁₄₂", "other_starts_relaxed_by_dft_lie_higher_by_eV": [0.08, 0.31, 0.44], "bonded_neighbours_Å": {"Ga46": "F167 1.88, F141 1.91, F170 1.94, F128 1.98, Br191 2.46, Br192 2.50"}, "bonds_that_tie_it_to_the_surface_Å": {"Ga46": [1.88, 1.91, 1.94, 1.98]}, "ligands'_bonds_to_metal_atoms_Å": ["Br: Br191–Ga42 2.60, Br191–Ga46 2.46", "Br: Br192–Ga34 2.41, Br192–Ga46 2.50"], "rise_from_its_starting_place_Å": -0.01, "bader_charges_e": {"Ga46": 1.97, "Br191": -0.44, "Br192": -0.4, "sum over the ligands": -0.84}, "gap_eV": {"r²SCAN+rVV10": 3.72, "HSE06-D3(BJ)": 4.7}, "band_edges_from_the_vacuum_eV": {"r²SCAN+rVV10": {"highest_filled": -9.05, "lowest_empty": -5.33}, "HSE06-D3(BJ)": {"highest_filled": -9.67, "lowest_empty": -4.96}}, "dipole_e_Å": 0.51, "positions_Å": "Ga34 4.51 4.17 14.75; Ga42 5.01 11.18 14.83; Ga46 4.92 7.96 15.08; F128 4.96 7.12 13.29; F141 6.72 7.33 15.28; F167 5.34 9.47 14.03; F170 3.02 8.15 14.73; Br191 5.23 9.61 16.88; Br192 4.35 5.91 16.40"}, {"state": "HBr", "formula": "HBr", "bonded_neighbours_Å": {"H1": "Br2 1.42"}, "bader_charges_e": {"H1": 0.13, "Br2": -0.13}}, {"state": "HF", "formula": "HF", "bonded_neighbours_Å": {"H1": "F2 0.92"}, "bader_charges_e": {"H1": 0.72, "F2": -0.72}}, {"state": "the surface without its Ga atom and 3 F", "formula": "Ga₄₇F₁₄₁", "other_starts_relaxed_by_dft_lie_higher_by_eV": [0.04, 0.28, 0.29, 0.38], "bonded_neighbours_Å": {"F178": "Ga34 1.86, Ga44 2.02", "F165": "Ga42 1.74", "F140": "Ga31 1.74", "F127": "Ga25 1.88, Ga34 1.93", "Ga34": "F147 1.80, F148 1.85, F178 1.86, F127 1.93, F170 1.94", "Ga44": "F168 1.84, F95 1.85, F171 1.87, F169 1.95, F178 2.02, F179 2.05", "Ga35": "F177 1.73, F162 1.84, F142 1.87, F149 1.89, F143 1.94"}, "gap_eV": {"r²SCAN+rVV10": 4.25, "HSE06-D3(BJ)": 5.78}, "dipole_e_Å": 0.52, "positions_Å": "Ga34 4.30 5.63 14.39; Ga35 4.36 0.48 15.04; Ga44 1.24 7.34 14.86; F127 5.02 6.93 13.16; F140 6.70 7.30 15.70; F165 5.46 9.54 14.65; F178 3.23 7.01 15.01"}, {"state": "GaFBr₂", "formula": "GaBr₂F", "bonded_neighbours_Å": {"Ga1": "F2 1.73, Br4 2.23, Br3 2.23"}, "bader_charges_e": {"Ga1": 1.6, "F2": -0.7, "Br3": -0.45, "Br4": -0.45}, "homo_lumo_gap_eV": {"r²SCAN+rVV10": 5.08, "HSE06-D3(BJ)": 5.91}, "positions_Å": "Ga1 8.15 7.66 7.90; F2 8.40 9.36 7.74; Br3 6.86 6.66 6.38; Br4 9.14 6.63 9.62"}, {"state": "GaF₃", "formula": "GaF₃", "bonded_neighbours_Å": {"Ga1": "F4 1.72, F2 1.72, F3 1.72"}, "bader_charges_e": {"Ga1": 2.07, "F4": -0.69}}, {"state": "the surface without its Ga atom and 3 F, with its other metal atoms free to change sites", "formula": "Ga₄₇F₁₄₁", "other_starts_relaxed_by_dft_lie_higher_by_eV": [0.09, 0.1, 0.11, 0.23], "bonded_neighbours_Å": {"F168": "Ga31 1.72", "Ga31": "F168 1.72, F139 1.84, F138 1.90, F165 1.91, F127 2.01", "F165": "Ga42 1.85, Ga31 1.91", "F127": "Ga25 1.86, Ga31 2.01", "Ga34": "F140 1.72, F149 1.84, F147 1.87, F146 1.92, F171 1.93", "Ga36": "F177 1.76, F146 1.85, F89 1.87, F101 1.88, F104 1.91", "Ga44": "F95 1.85, F170 1.86, F169 1.89, F172 1.95, F97 1.98, F96 1.99", "Ga15": "F174 1.71, F179 1.89, F137 1.90, F99 1.91, F95 1.92"}, "gap_eV": {"r²SCAN+rVV10": 4.44, "HSE06-D3(BJ)": 5.98}, "dipole_e_Å": 0.3}, {"state": "(GaFBr₂)₂", "formula": "Ga₂Br₄F₂", "bonded_neighbours_Å": {"Ga1": "F6 1.91, F2 1.91, Br4 2.24, Br3 2.24", "Ga5": "F2 1.91, F6 1.91, Br8 2.24, Br7 2.24"}, "bader_charges_e": {"Ga1": 1.67, "Ga5": 1.67, "F6": -0.75, "Br8": -0.46}}, {"state": "SiBr₄", "formula": "SiBr₄", "bonded_neighbours_Å": {"Si1": "Br4 2.19, Br3 2.19, Br5 2.19, Br2 2.19"}, "bader_charges_e": {"Si1": 2.72, "Br5": -0.68}}, {"state": "SiFBr₃", "formula": "SiBr₃F", "bonded_neighbours_Å": {"Si1": "F2 1.58, Br3 2.18, Br4 2.18, Br5 2.18"}, "bader_charges_e": {"Si1": 2.94, "F2": -0.86, "Br5": -0.69}}]}, "run_times": ["r²SCAN+rVV10 relaxation in our DFT code, with the learned potential PET-MAD choosing the steps, 18 runs (188 to 192 atoms): 59 to 524 s each on 16 vCPUs (AMD EPYC, Intel Xeon).", "r²SCAN+rVV10 single point in our DFT code, with a search for lower electronic states, 18 runs (188 to 192 atoms): 106 to 447 s each on 16 vCPUs (AMD EPYC, Intel Xeon).", "search for low forms with the learned potential PET-MAD and D3(BJ), 8 runs (188 to 192 atoms): 2,709 to 7,523 s each on 16 vCPUs (AMD EPYC, Intel Xeon).", "rev-vdW-DF2 single point in our DFT code, with a search for lower electronic states, 5 runs (188 to 192 atoms): 71 to 263 s each on 16 vCPUs (AMD EPYC, Intel Xeon, Intel Xeon 6975P-C).", "RPBE single point in our DFT code, with a search for lower electronic states, 5 runs (188 to 192 atoms): 50 to 232 s each on 16 vCPUs (AMD EPYC, Intel Xeon, Intel Xeon 6975P-C).", "HSE06-D3(BJ) single point in our DFT code, with a search for lower electronic states (192 atoms): 21 s on one H200.", "ωB97M-V single point in our DFT code, with a search for lower electronic states (192 atoms): 58 s on one H200.", "HSE06-D3(BJ) single point in our DFT code, with a search for lower electronic states, 2 runs (192 atoms): 21 s each on one H100.", "ωB97M-V single point in our DFT code, with a search for lower electronic states, 4 runs (188 to 192 atoms): 56 to 59 s each on one H100.", "search for a molecule's low forms with the learned potential OrbMol-v2, 7 runs (2 to 7 atoms): 9 to 21 s each on 8 vCPUs (AMD EPYC, Intel Xeon).", "r²SCAN+rVV10 relaxation of a molecule in our DFT code, with the learned potential OrbMol-v2 choosing the steps, 7 runs (2 to 8 atoms): 12 to 38 s each on 16 vCPUs (AMD EPYC).", "r²SCAN+rVV10 single point of a molecule in our DFT code, with a search for lower electronic states, 6 runs (2 to 5 atoms): 29 to 72 s each on 8 vCPUs (AMD EPYC, AMD EPYC 9755).", "rev-vdW-DF2 single point of a molecule in our DFT code, with a search for lower electronic states, 6 runs (2 to 5 atoms): 18 to 44 s each on 8 vCPUs (AMD EPYC, AMD EPYC 9755).", "RPBE single point of a molecule in our DFT code, with a search for lower electronic states, 6 runs (2 to 5 atoms): 9 to 24 s each on 8 vCPUs (AMD EPYC, AMD EPYC 9755).", "HSE06-D3(BJ) single point of a molecule in our DFT code, with a search for lower electronic states, 3 runs (2 to 4 atoms): 19 to 23 s each on 8 vCPUs (AMD EPYC).", "ωB97M-V single point of a molecule in our DFT code, with a search for lower electronic states, 3 runs (2 to 4 atoms): 59 to 66 s each on 8 vCPUs (AMD EPYC).", "HSE06-D3(BJ) single point in our DFT code, with a search for lower electronic states, 2 runs (188 atoms): 686 to 738 s each on 16 vCPUs (AMD EPYC, Intel Xeon).", "a run of our DFT code that needed more memory, 2 runs (188 atoms): 745 to 1,726 s each on 16 vCPUs (Intel Xeon).", "HSE06-D3(BJ) single point of a molecule in our DFT code, with a search for lower electronic states, 2 runs (4 to 8 atoms): 27 to 53 s each on 16 vCPUs (Intel Xeon).", "ωB97M-V single point of a molecule in our DFT code, with a search for lower electronic states, 2 runs (4 to 8 atoms): 68 to 107 s each on 16 vCPUs (AMD EPYC, Intel Xeon).", "r²SCAN+rVV10 single point of a molecule in our DFT code, with a search for lower electronic states (8 atoms): 37 s on 16 vCPUs (AMD EPYC).", "rev-vdW-DF2 single point of a molecule in our DFT code, with a search for lower electronic states (8 atoms): 32 s on 16 vCPUs (AMD EPYC).", "RPBE single point of a molecule in our DFT code, with a search for lower electronic states (8 atoms): 15 s on 16 vCPUs (AMD EPYC).", "HSE06-D3(BJ) single point of a molecule in our DFT code, with a search for lower electronic states, 2 runs (5 atoms): 11 s each on one H200.", "ωB97M-V single point of a molecule in our DFT code, with a search for lower electronic states (5 atoms): 17 s on one H100.", "ωB97M-V single point of a molecule in our DFT code, with a search for lower electronic states (5 atoms): 17 s on one H200.", "r²SCAN+rVV10 single point of the bulk crystal in our DFT code, with a search for lower electronic states (8 atoms): 5 s on 16 vCPUs (AMD EPYC).", "rev-vdW-DF2 single point of the bulk crystal in our DFT code, with a search for lower electronic states (8 atoms): 5 s on 16 vCPUs (AMD EPYC).", "RPBE single point of the bulk crystal in our DFT code, with a search for lower electronic states (8 atoms): 4 s on 16 vCPUs (AMD EPYC).", "HSE06-D3(BJ) single point of the bulk crystal in our DFT code, with a search for lower electronic states (8 atoms): 56 s on 16 vCPUs (AMD EPYC).", "ωB97M-V single point of the bulk crystal in our DFT code, with a search for lower electronic states (8 atoms): 18 s on one H200."]}